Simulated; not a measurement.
{"material": "amorphous SiO₂/largely crystalline HfO₂ with an oxide layer of 75% V and 25% Tc", "family": "dipole layers between amorphous silica and largely crystalline hafnia", "design": {"dopant": "Tc", "codopant": "V", "share": 75}, "added_cations_1e14_per_cm2": {"Tc": 1.81, "V": 5.44}, "method": "Learned potentials made this structure. NEP89 quenched the two films, and PET-MAD relaxed them, and then, with every mass set to 25 u, melted the middle of the stack at 5000 K, held it at 3200 K for 4.5 ps, cooled it to 1400 K in 9 ps and then to 100 K, and relaxed it. r²SCAN at 500 eV (PAW, Γ point, dipole correction) then relaxed it for up to 12 steps, towards 0.12 eV/Å. Atoms tagged 0 stayed where the potentials put them, and those tagged 2 moved as one body. The undoped stacks' and crystalline oxides' values were calculated beforehand in the DFT code, with the same PAW files. A threshold shift is the vacuum step of a blank, which is the same stack with a layer of HfO₂, less this stack's. In trials with Tc alone, no chain of bonds joined the silica to the hafnia in 8 of 11 cells. The shift of such a cell is that of two separate faces with the oxide between them, and not of a bonded gate stack.", "check_against_measurements": "This method missed its check: for six elements, differences between mean shifts were 0.32 V off, where 0.25 was allowed and predicting no change gives 0.44. That supports a large change's direction, and not its size. The other quantities are unchecked. No measured shift was compared for Tc. No measured shift was compared for V.", "limits": "There is no silicon channel, gate metal or fixed charge, and the layer was put at the interface by hand. The potentials have no explicit long-range electrostatics. PET-MAD's energies favour large dipoles more than r²SCAN's do, so it probably exaggerates differences between layers. The slab's free faces can set its gap. The melt's height is fixed by an assumed volume for each oxide, which the added thickness mostly repeats.", "note": "This is one small glass. Its step scatters from glass to glass by 0.6 to 1.2 V, depending on the layer, so only the mean of many is a prediction. A state's shares are as the DFT code divides it among the atoms, and another division would give other shares.", "zero_of_the_shifts": "The blank only adds HfO₂ to HfO₂, which should shift nothing, yet its vacuum step lies 0.26 ± 0.05 V from that of the stack with no layer, for an unknown cause. So the zero of these shifts is unsure by about that much, and those from the blank were mostly more negative than the measured ones. This layer's mean shift is negative from the blank and positive from the stack with no layer, so the calculation doesn't show which way it moves a threshold.", "r2SCAN": {"vacuum_step_hafnia_less_silica_eV": -2.043, "slab_gap_eV": 1.599, "highest_filled_state_shares": {"Si": 0.0, "O": 0.95, "Hf": 0.05, "V": 0.0, "Tc": 0.0}, "lowest_empty_state_shares": {"Si": 0.0, "O": 0.47, "Hf": 0.02, "V": 0.04, "Tc": 0.47}, "threshold_shift_V": 0.639, "largest_force_left_eV_per_angstrom": 0.109, "dopants": {"Tc": {"effective_coordination_number": 4.37, "oxygen_bond_angstrom": 1.763, "share_of_its_oxygens_on_Si": 0.0, "share_of_its_oxygens_on_Hf": 0.56}, "V": {"effective_coordination_number": 3.64, "oxygen_bond_angstrom": 1.71, "share_of_its_oxygens_on_Si": 0.1, "share_of_its_oxygens_on_Hf": 0.67}}, "Si_O_Si_bridges": 46, "oxygens_on_one_Si": 4, "O_O_bonds": 0}, "structure_from_the_learned_potentials": {"cell_angstrom": [10.5, 10.5, 30.0], "elements": "Si O Si O O Si Si O Si O O O O Si O Si O O O O Si O Si O O Si Si Si O O O O Si O O Si O O O Si O O O Si O Si O O O O O O O Si Si O O O O O O O Si Si Si O Si O O Si O O O Hf O O O Hf Hf O Hf O O O O O O O O O O Hf O O O Hf O O O Hf O O O O O Hf O O O Hf O Hf O Hf Hf O Hf O O O O O Hf Hf O Hf Hf O O O Hf O Hf Hf O O Hf O O O Hf O Hf Hf O O O O V O Tc O O V O O O O O O O O V O Tc V O O O V O O O V", "tags": "000011000110111111111010000111101010110101001101010011001110000000001100122111212212122122211111112122112221221221221211122211112212211221222111111111111111111111111111111111", "positions_angstrom": [[4.75, 7.036, 8.427], [2.42, 5.132, 5.681], [0.911, 1.338, 5.946], [9.968, 1.146, 5.177], [8.212, 0.411, 11.711], [7.147, 5.427, 9.119], [4.015, 5.354, 6.059], [6.361, 6.863, 8.637], [9.177, 10.267, 5.61], [10.22, 7.867, 9.641], [5.568, 0.309, 11.511], [8.077, 5.046, 7.78], [9.718, 4.065, 12.363], [4.282, 0.738, 10.617], [5.852, 4.48, 9.613], [0.21, 7.962, 11.218], [3.123, 4.6, 10.02], [10.071, 6.605, 11.84], [4.527, 0.554, 9.026], [2.037, 8.948, 9.032], [1.751, 4.806, 9.168], [4.184, 5.686, 7.668], [2.913, 8.618, 10.352], [8.884, 2.545, 7.892], [4.571, 6.675, 5.271], [6.017, 2.934, 6.034], [1.333, 4.062, 6.275], [6.9, 1.18, 11.25], [1.846, 7.834, 11.32], [8.272, 5.354, 10.34], [3.217, 10.084, 11.019], [9.097, 10.41, 7.25], [10.448, 2.893, 13.283], [2.568, 8.235, 5.29], [4.18, 2.381, 10.675], [8.727, 3.839, 6.919], [10.491, 1.562, 12.294], [6.948, 1.391, 9.615], [7.56, 3.459, 5.829], [9.722, 5.146, 11.136], [10.188, 4.301, 6.282], [6.749, 2.547, 12.108], [1.618, 2.688, 5.44], [0.97, 7.788, 8.643], [1.671, 6.34, 8.672], [9.783, 0.45, 11.336], [4.386, 8.223, 7.367], [7.716, 3.618, 17.167], [6.209, 0.022, 7.286], [9.878, 0.788, 9.724], [0.701, 8.116, 7.108], [10.209, 9.089, 5.09], [0.396, 4.625, 10.083], [4.545, 3.991, 10.522], [6.171, 10.5, 5.656], [0.667, 1.459, 7.546], [9.722, 2.636, 14.739], [4.963, 4.452, 12.036], [4.115, 7.6, 9.857], [5.818, 1.536, 5.195], [7.659, 10.104, 5.08], [1.819, 3.884, 7.796], [4.148, 8.184, 5.744], [5.887, 1.155, 8.396], [1.2, 8.951, 5.804], [4.926, 4.071, 5.642], [9.696, 1.158, 8.136], [5.078, 9.391, 5.155], [6.401, 3.89, 14.344], [5.654, 3.334, 13.016], [1.77, 10.483, 5.816], [5.759, 2.565, 7.605], [5.677, 10.065, 17.4], [4.234, 2.5, 24.496], [0.233, 9.504, 22.907], [6.699, 4.284, 21.281], [6.997, 2.037, 19.812], [7.835, 7.923, 19.575], [6.9, 7.75, 23.393], [1.819, 6.318, 15.73], [4.236, 5.999, 24.494], [3.09, 0.751, 24.917], [3.874, 2.632, 19.166], [5.532, 7.749, 24.865], [5.78, 7.16, 18.917], [0.236, 6.002, 22.907], [5.484, 9.503, 22.909], [6.702, 7.452, 21.198], [0.281, 4.25, 24.862], [8.009, 2.5, 23.104], [8.012, 6.001, 23.102], [2.621, 4.267, 19.689], [3.905, 4.167, 15.459], [3.116, 0.288, 17.693], [2.062, 7.722, 18.116], [5.434, 5.868, 20.688], [3.486, 6.423, 20.057], [9.343, 9.379, 18.937], [8.34, 4.251, 24.915], [10.176, 5.896, 20.853], [5.481, 2.502, 22.908], [3.092, 7.751, 24.916], [1.33, 0.764, 21.295], [1.41, 7.854, 21.108], [0.23, 2.499, 22.904], [9.485, 2.499, 24.492], [3.089, 4.251, 24.92], [2.64, 5.063, 17.767], [5.531, 4.249, 24.865], [9.488, 9.5, 24.495], [7.054, 9.975, 19.773], [9.485, 5.999, 24.492], [0.284, 0.752, 24.864], [0.01, 2.526, 20.744], [1.648, 4.251, 23.391], [2.762, 9.501, 23.105], [7.819, 4.05, 19.315], [5.484, 6.0, 22.908], [1.499, 2.526, 19.444], [6.11, 5.962, 16.498], [1.275, 4.29, 21.292], [8.342, 0.752, 24.92], [4.236, 9.501, 24.494], [6.898, 0.751, 23.394], [10.372, 7.092, 17.319], [0.017, 9.537, 20.762], [5.916, 3.975, 16.222], [1.515, 3.337, 13.635], [2.759, 2.501, 23.106], [2.763, 6.0, 23.105], [5.194, 2.71, 20.706], [5.532, 0.752, 24.866], [1.648, 0.75, 23.39], [9.533, 2.46, 16.761], [0.811, 5.577, 19.235], [8.01, 9.501, 23.111], [1.65, 7.75, 23.391], [4.271, 10.261, 15.126], [8.341, 7.748, 24.919], [0.283, 7.752, 24.863], [6.898, 4.25, 23.391], [9.237, 4.133, 20.947], [0.514, 9.537, 17.373], [2.817, 0.858, 19.763], [5.845, 4.519, 19.049], [2.76, 1.794, 15.581], [7.107, 10.14, 15.094], [4.32, 7.902, 16.537], [2.641, 7.917, 19.727], [3.216, 7.809, 13.967], [4.467, 0.501, 16.604], [9.385, 9.412, 16.089], [8.087, 0.863, 17.477], [3.047, 2.998, 14.54], [7.396, 8.202, 17.314], [4.385, 2.401, 13.518], [8.484, 5.995, 19.351], [0.123, 4.355, 16.869], [4.045, 4.304, 21.156], [0.263, 0.962, 17.088], [1.681, 9.085, 15.768], [1.299, 9.864, 19.262], [8.058, 0.708, 19.354], [10.314, 9.451, 11.713], [1.032, 5.794, 17.3], [5.8, 7.409, 17.242], [9.244, 0.761, 20.756], [9.369, 2.629, 18.915], [3.67, 9.18, 19.881], [7.812, 9.823, 16.474], [9.356, 7.811, 20.968], [5.306, 2.048, 16.557], [4.256, 1.014, 21.067], [2.803, 7.83, 15.478]]}, "structure_after_r2SCAN": {"cell_angstrom": [10.5, 10.5, 30.0], "elements": "Si O Si O O Si Si O Si O O O O Si O Si O O O O Si O Si O O Si Si Si O O O O Si O O Si O O O Si O O O Si O Si O O O O O O O Si Si O O O O O O O Si Si Si O Si O O Si O O O Hf O O O Hf Hf O Hf O O O O O O O O O O Hf O O O Hf O O O Hf O O O O O Hf O O O Hf O Hf O Hf Hf O Hf O O O O O Hf Hf O Hf Hf O O O Hf O Hf Hf O O Hf O O O Hf O Hf Hf O O O O V O Tc O O V O O O O O O O O V O Tc V O O O V O O O V", "tags": "000011000110111111111010000111101010110101001101010011001110000000001100122111212212122122211111112122112221221221221211122211112212211221222111111111111111111111111111111111", "positions_angstrom": [[4.75, 7.036, 8.427], [2.42, 5.132, 5.681], [0.911, 1.338, 5.946], [9.968, 1.146, 5.177], [8.207, 0.448, 11.728], [7.124, 5.432, 9.079], [4.015, 5.354, 6.059], [6.361, 6.863, 8.637], [9.177, 10.267, 5.61], [10.203, 7.84, 9.622], [5.554, 0.327, 11.508], [8.077, 5.046, 7.78], [9.59, 4.015, 12.171], [4.272, 0.74, 10.598], [5.841, 4.468, 9.552], [0.182, 7.934, 11.192], [3.093, 4.607, 10.006], [10.061, 6.573, 11.818], [4.53, 0.537, 9.018], [2.019, 8.965, 9.035], [1.74, 4.823, 9.137], [4.184, 5.686, 7.668], [2.905, 8.622, 10.341], [8.884, 2.545, 7.892], [4.571, 6.675, 5.271], [6.017, 2.934, 6.034], [1.333, 4.062, 6.275], [6.888, 1.193, 11.239], [1.813, 7.825, 11.276], [8.226, 5.416, 10.302], [3.213, 10.083, 11.016], [9.097, 10.41, 7.25], [10.382, 2.874, 13.023], [2.568, 8.235, 5.29], [4.176, 2.389, 10.618], [8.727, 3.839, 6.919], [10.564, 1.529, 12.116], [6.95, 1.384, 9.611], [7.56, 3.459, 5.829], [9.675, 5.17, 11.035], [10.188, 4.301, 6.282], [6.721, 2.575, 12.064], [1.618, 2.688, 5.44], [0.97, 7.788, 8.643], [1.694, 6.357, 8.659], [9.757, 0.396, 11.281], [4.386, 8.223, 7.367], [7.503, 3.627, 16.767], [6.209, 0.022, 7.286], [9.843, 0.718, 9.69], [0.701, 8.116, 7.108], [10.209, 9.089, 5.09], [0.359, 4.654, 10.008], [4.527, 3.999, 10.447], [6.171, 10.5, 5.656], [0.667, 1.459, 7.546], [9.563, 2.548, 14.39], [4.94, 4.505, 11.946], [4.107, 7.6, 9.855], [5.818, 1.536, 5.195], [7.659, 10.104, 5.08], [1.819, 3.884, 7.796], [4.148, 8.184, 5.744], [5.887, 1.155, 8.396], [1.2, 8.951, 5.804], [4.926, 4.071, 5.642], [9.696, 1.158, 8.136], [5.078, 9.391, 5.155], [6.266, 3.92, 14.278], [5.608, 3.385, 12.922], [1.77, 10.483, 5.816], [5.759, 2.565, 7.605], [5.446, 9.918, 16.805], [3.891, 2.506, 23.902], [-0.109, 9.51, 22.313], [6.339, 4.307, 20.648], [6.661, 2.039, 19.268], [7.547, 7.915, 19.0], [6.557, 7.756, 22.799], [1.454, 6.318, 15.148], [3.894, 6.005, 23.9], [2.748, 0.757, 24.323], [3.565, 2.638, 18.564], [5.19, 7.754, 24.271], [5.494, 7.221, 18.342], [-0.107, 6.008, 22.313], [5.142, 9.508, 22.315], [6.378, 7.448, 20.61], [-0.062, 4.256, 24.268], [7.667, 2.506, 22.51], [7.67, 6.006, 22.508], [2.291, 4.285, 19.088], [3.708, 4.235, 15.199], [2.906, 0.187, 17.166], [1.698, 7.718, 17.484], [5.101, 5.905, 20.085], [3.164, 6.43, 19.418], [9.052, 9.385, 18.388], [7.998, 4.256, 24.321], [9.854, 5.919, 20.28], [5.139, 2.507, 22.314], [2.749, 7.757, 24.322], [0.991, 0.771, 20.693], [1.09, 7.834, 20.516], [-0.112, 2.505, 22.31], [9.143, 2.505, 23.898], [2.747, 4.257, 24.326], [2.287, 5.054, 17.184], [5.189, 4.255, 24.271], [9.146, 9.505, 23.901], [6.735, 9.967, 19.216], [9.142, 6.005, 23.898], [-0.059, 0.757, 24.27], [-0.287, 2.533, 20.196], [1.306, 4.256, 22.797], [2.419, 9.507, 22.511], [7.544, 4.045, 18.828], [5.142, 6.006, 22.314], [1.183, 2.539, 18.86], [5.805, 6.122, 15.957], [0.962, 4.298, 20.696], [8.0, 0.758, 24.326], [3.893, 9.506, 23.9], [6.556, 0.756, 22.8], [9.987, 7.056, 16.731], [-0.296, 9.533, 20.186], [5.619, 4.085, 16.13], [1.394, 3.424, 13.407], [2.416, 2.507, 22.512], [2.42, 6.005, 22.511], [4.844, 2.684, 20.132], [5.189, 0.758, 24.272], [1.306, 0.756, 22.796], [9.265, 2.418, 16.336], [0.496, 5.61, 18.657], [7.668, 9.507, 22.517], [1.308, 7.756, 22.797], [4.067, 10.372, 14.559], [7.999, 7.753, 24.325], [-0.06, 7.758, 24.269], [6.555, 4.256, 22.797], [8.933, 4.148, 20.442], [0.243, 9.499, 16.805], [2.475, 0.872, 19.153], [5.558, 4.576, 18.331], [2.604, 1.838, 15.308], [6.839, 10.071, 14.538], [3.936, 7.949, 16.082], [2.299, 7.925, 19.107], [3.095, 7.82, 13.532], [4.257, 0.49, 16.09], [9.149, 9.45, 15.495], [7.785, 0.852, 16.958], [2.92, 3.046, 14.27], [7.211, 8.194, 16.772], [4.29, 2.448, 13.334], [8.194, 5.996, 18.816], [-0.204, 4.336, 16.348], [3.738, 4.32, 20.525], [0.009, 0.924, 16.678], [1.424, 9.122, 15.175], [1.036, 9.789, 18.714], [7.739, 0.699, 18.825], [10.249, 9.403, 11.706], [0.682, 5.793, 16.704], [5.518, 7.573, 16.683], [8.903, 0.742, 20.224], [9.064, 2.6, 18.461], [3.38, 9.128, 19.283], [7.571, 9.809, 15.914], [9.031, 7.827, 20.419], [5.12, 2.007, 16.207], [3.886, 1.004, 20.476], [2.509, 7.818, 14.984]]}, "run_times": ["melt and quench of 2 cells with the learned potential PET-MAD, 64 runs (174 atoms): 2,580 to 5,944 s each on 4 vCPUs (AMD EPYC, Intel Xeon).", "r²SCAN relaxation, 127 runs (174 atoms): 127 to 1,290 s each on 16 vCPUs (AMD EPYC, Intel Xeon).", "HSE06 single point, 4 runs (174 atoms): 1,443 to 2,003 s each on 16 vCPUs (Intel Xeon)."]}